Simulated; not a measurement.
{"material": "amorphous Hf₄₃Ta₃₀Lu₂₇ oxide", "nominal_atomic_percent": {"Hf": 14.26, "Lu": 8.96, "O": 66.83, "Ta": 9.95}, "how_its_cells_were_made": "The learned potential PET-MAD-S 1.6 cooled 6 melts of about 99 atoms (starting temperature 4400 to 4500 K) at 96 to 99 K/ps, with its pressure corrected to DFT's, to 45% of their starting temperature, and then to 300 K in a few ps. VASP, in r²SCAN+rVV10 without spin, then relaxed each glass's atoms and volume at 0 K. Springs kept the hot anions from pairing. So fast a quench leaves more disorder than a real glass has, and the composition may really crystallise or unmix.", "cell": "Number 2 of 6. One cell's values scatter about the glass's.", "atoms_in_the_cell": {"Hf": 14, "Lu": 10, "O": 68, "Ta": 10}, "structure": {"method": "A learned potential's quench, last relaxed in r²SCAN+rVV10 by our DFT code.", "cubic_cell_side_angstrom": 11.021, "positions_angstrom": {"Hf": [[0.39, 7.24, 8.87], [7.79, 5.64, 8.37], [10.34, 4.05, 9.26], [5.27, 4.47, 4.27], [9.73, 10.72, 6.84], [9.86, 2.75, 5.83], [8.63, 8.96, 9.48], [6.17, 4.42, 0.88], [9.78, 7.46, 6.09], [9.36, 8.75, 3.41], [5.53, 7.69, 3.51], [1.37, 4.68, 6.83], [4.72, 1.93, 10.18], [0.28, 0.76, 3.36]], "Lu": [[8.38, 5.11, 3.49], [6.92, 9.97, 1.08], [1.35, 4.21, 3.47], [3.35, 9.36, 9.83], [5.48, 1.55, 2.15], [4.76, 7.45, 6.9], [10.94, 10.05, 0.48], [3.18, 2.08, 5.14], [8.01, 1.65, 9.3], [3.08, 5.83, 9.85]], "O": [[9.12, 1.61, 7.29], [7.37, 8.78, 3.04], [3.64, 0.43, 6.4], [4.98, 9.42, 7.98], [0.47, 2.35, 8.92], [10.41, 4.98, 0.15], [9.63, 2.49, 10.72], [5.74, 8.83, 5.15], [9.16, 6.92, 4.18], [4.64, 7.11, 9.1], [1.86, 5.64, 5.07], [2.19, 9.24, 0.82], [10.15, 10.39, 2.54], [5.77, 0.52, 0.19], [0.41, 6.62, 6.88], [2.0, 1.99, 3.26], [3.46, 8.0, 3.24], [5.86, 1.71, 8.39], [7.13, 7.63, 8.78], [5.94, 5.25, 7.46], [7.2, 0.38, 2.92], [0.81, 0.93, 1.21], [10.01, 8.71, 7.72], [7.55, 8.2, 0.12], [1.89, 10.32, 3.52], [4.78, 5.95, 0.44], [1.23, 3.69, 1.31], [5.04, 3.2, 5.83], [3.73, 0.42, 8.98], [0.31, 8.2, 4.55], [4.33, 3.89, 9.41], [9.67, 6.08, 9.0], [4.22, 2.96, 1.01], [8.77, 10.49, 10.9], [10.47, 4.12, 7.18], [6.14, 3.45, 2.8], [6.53, 2.86, 10.77], [8.43, 3.71, 4.97], [3.36, 5.51, 7.37], [10.4, 5.03, 2.65], [8.38, 3.74, 8.75], [2.57, 2.03, 10.34], [2.76, 2.96, 7.21], [8.3, 6.34, 6.59], [6.53, 0.2, 6.07], [1.33, 10.67, 9.81], [5.14, 9.7, 2.69], [9.09, 9.4, 5.35], [10.46, 8.48, 10.16], [0.89, 3.21, 5.34], [1.38, 6.64, 10.93], [5.02, 8.81, 0.18], [7.06, 5.6, 10.45], [0.65, 0.17, 7.3], [4.95, 6.35, 4.95], [8.25, 10.57, 8.33], [10.31, 0.82, 5.1], [2.94, 8.08, 5.95], [2.27, 7.86, 8.89], [1.6, 6.34, 2.66], [10.29, 2.46, 2.9], [10.36, 7.93, 1.73], [3.53, 0.53, 1.61], [1.18, 5.11, 8.89], [6.4, 5.94, 2.86], [8.22, 4.1, 1.54], [4.83, 0.83, 4.09], [3.52, 3.94, 3.79]], "Ta": [[1.69, 1.02, 8.62], [2.3, 2.12, 1.19], [3.15, 9.79, 2.29], [0.27, 6.37, 1.36], [6.21, 10.58, 4.31], [9.94, 3.44, 1.29], [4.51, 4.04, 7.55], [2.01, 7.44, 4.53], [5.12, 0.14, 7.41], [5.96, 7.26, 10.45]]}}, "density": {"method": "The volume that VASP's r²SCAN+rVV10 gave after the learned potential's quench.", "known_error": "It was 4% from the measured density (root mean square) in 45 oxide glasses and dense films.", "g_per_cm3": 8.86}, "thermal_conductivity": {"method": "Calculated by the harmonic theory of Allen and Feldman, in r²SCAN+rVV10 without spin, by our plane-wave PAW DFT code. That relaxed the cell's atoms again at its volume, to 0.003 eV/Å, and found its force constants by perturbation theory, at 500 eV and Γ. They were interpolated to 4×4×4 wavevectors, with the long-ranged forces of the Born charges. A mode's diffusivity sums its couplings to the others by the heat flux, and we gave that sum's delta function a Gaussian's standard deviation of 1.1 meV, which is four spacings of the lower half of the modes. The modes have Bose–Einstein statistics, and the structure is frozen at every temperature. Anharmonicity, the long free paths of sound waves, any electrons' heat and a film's interfaces are left out.", "known_error": "It usually reads low, and it failed its check on films. For about 55 bulk oxide glasses at room temperature, it gave a median 0.8 of the measured value, and 0.65 to 1.1 for eight in ten. About a quarter of those were measured as diffusivities, which we multiplied by our own heat capacities. For 19 oxide and nitride films the median was 0.8 too, but that range was 0.5 to 1.6, and it predicted the changes between one laboratory's films no better than assuming none. In–Zn and In–Ga–Zn oxides read 0.45 to 0.75, and no oxide of Hf or Zr could be checked. Other temperatures are nearly unchecked, and the cold values can be much lower still, as Si₃N₄'s was at 100 K.", "cautions": ["Some of these results are doubtful; see the notes after them."], "at_300_k_w_per_m_k": 0.711, "along_x_y_and_z_at_300_k_w_per_m_k": [0.628, 0.73, 0.776], "by_temperature_w_per_m_k": {"100 K": 0.366, "150 K": 0.492, "200 K": 0.588, "250 K": 0.659, "300 K": 0.711, "400 K": 0.777, "500 K": 0.815, "600 K": 0.837}, "notes_on_the_results": {"cautions": ["In this cell, some interpolated modes away from Γ are imaginary, and are left out."]}}, "dielectric_response": {"method": "Perturbation theory in r²SCAN+rVV10 by our DFT code, on a shifted 2×2×2 mesh, with the ions' part from the harmonic modes at Γ. One soft mode can dominate that part in a cell.", "known_error": "These weren't themselves checked against measurements. In 356 oxide cells both constants were a median 2% above those of a method in VASP, whose static constant erred by about 25% against measured oxides. That one was 1.6 to 1.8 times too high for five of nine films with much La or Zr, and only 0.4 to 0.6 of the four highest measured constants, those of Nb₂O₅, SrTa₂O₆, LaLuO₃ and a bismuth borate.", "electronic_dielectric_constant": 4.14, "static_dielectric_constant": 25.0, "mean_born_charges_e": {"Hf": 4.91, "Lu": 3.84, "O": -2.37, "Ta": 5.37}}, "run_times": ["r²SCAN+rVV10 relaxation, perturbation theory with a field and Allen–Feldman sums in our DFT code (102 atoms): 811 s on 16 vCPUs (AMD EPYC)."]}